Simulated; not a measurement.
{"formula": "Ta4GeC2N", "space_group": "P-6m2", "property": "relaxed structure and formation energy", "method": {"name": "r²SCAN", "program": "dft", "known_error": "On alloys and other crystals with few anions or none in our tests, it missed measured formation enthalpies by 0.05 eV per atom and volumes by 1.5% on average. Its competing phases and elements may have used any of our builds. Put on one zero, their energies agreed within 0.13 meV per atom in nine of ten, but about one magnetic run in fifty ended in another state."}, "notes": ["A learned potential took the relaxation's first steps, and DFT finished it. No distortion of lower symmetry was looked for, except any that an order of spins or orbitals brings, so the crystal may be unstable against one.", "The values with spin–orbit coupling rest on a further run, with no atom moved. All the others leave it out.", "The hull is built from a list of measured and predicted phases of these elements, in the same method. Most of those were relaxed by a learned potential and then loosely by DFT, which in a few left the potential's cell as it was.", "In our tests the cohesive energies of 22 transition metals missed by 0.4 eV per atom on average, and a compound carries its elements' errors in proportion.", "The states at the Fermi level are averaged over about 0.1 eV.", "A label such as Ta1 counts that element's sites, in the structure's order.", "Our list of phases has no other structure of this formula, so none was compared."], "structure": {"cell": {"a": 3.182, "c": 11.514}, "sites": [["Ta", "2g", 0, 0, 0.375], ["Ta", "2h", "1/3", "2/3", 0.173], ["Ge", "1a", 0, 0, 0], ["C", "2i", "2/3", "1/3", 0.2732], ["N", "1d", "1/3", "2/3", 0.5]], "relaxed_in": "r²SCAN", "before_relaxation": {"source": "a calculated one from the Open Quantum Materials Database", "space_group": "P-6m2", "cell": {"a": 3.178, "c": 11.688}, "sites": [["Ta", "2g", 0, 0, 0.3762], ["Ta", "2h", "1/3", "2/3", 0.1754], ["Ge", "1a", 0, 0, 0], ["C", "2i", "2/3", "1/3", 0.2744], ["N", "1d", "1/3", "2/3", 0.5]]}}, "values": {"formation_energy_eV_per_atom": -0.691, "energy_above_hull_meV_per_atom": 96, "cohesive_energy_eV_per_atom": 7.66, "band_gap_eV": 0.0, "states_at_fermi_level_per_eV_per_atom": 0.32, "unenhanced_sommerfeld_coefficient_mJ_per_K2_per_mol_of_atoms": 0.76, "density_g_per_cm3": 13.73, "volume_Å3_per_atom": 12.62, "magnetic_order": "none", "formation_energy_with_spin_orbit_eV_per_atom": -0.689, "band_gap_with_spin_orbit_eV": 0.0, "states_at_fermi_level_with_spin_orbit_per_eV_per_atom": 0.32, "dimensions_of_bonding": 3, "is_polar": false, "nearest_neighbours_Å": {"Ta–C": 2.17, "Ta–N": 2.33, "Ta–Ge": 2.71}, "neighbours": {"Ta1": "3 C at 2.18 Å, 3 N at 2.33 Å and 10 Ta (1 at 2.88, 3 at 2.96 and 6 at 3.18 Å) [TaC₃N₃ octahedron, angles 86 to 94°]", "Ta2": "3 C at 2.17 Å, 3 Ge at 2.71 Å and 9 Ta (3 at 2.96 and 6 at 3.18 Å)", "Ge": "6 Ta at 2.71 Å [distorted trigonal prism]", "C": "6 Ta (3 at 2.17 and 3 at 2.18 Å)", "N": "6 Ta at 2.33 Å"}, "shortest_distances_of_other_pairs_Å": {"Ge–Ge": 3.18}, "lowest_mixture_of_other_formulas": [{"formula": "Ta6C5", "space_group": "P3_112", "share_of_atoms": 0.531, "formation_energy_eV_per_atom": -0.718, "structure_is_by_analogy": true}, {"formula": "TaN", "space_group": "P-62m", "share_of_atoms": 0.25, "formation_energy_eV_per_atom": -1.359, "structure_is_from": "the Materials Project"}, {"formula": "Ta10Ge6C", "space_group": "P-31m", "share_of_atoms": 0.145, "formation_energy_eV_per_atom": -0.458, "structure_is_by_analogy": true}, {"formula": "Ge", "share_of_atoms": 0.074}], "energy_above_that_mixture_meV_per_atom": 96}, "notes_on_the_results": {"notes": ["Through its 3 C and 3 N, Ta1 shares a face with 1 Ta, edges with 9 Ta, and corners with 9 Ta (Ta–N/C–Ta 134 to 180°). Through its 3 C, Ta2 shares edges with 3 Ta, and corners with 9 Ta (Ta–C–Ta 94 to 180°). That count leaves out Ge.", "The formation energy is relative to bcc Ta, diamond Ge, graphite and N₂ molecules.", "No lower state came from starting with parallel spins."]}, "run_times": {"relaxation_and_ground_state": ["The learned potential PET-MAD, first guess at the structure, which DFT may not use (8 atoms): 10 s on 4 vCPUs (AMD EPYC).", "r²SCAN single point, 5 runs (8 atoms): from 6 s (363 k-points, spin-polarised, light settings) to 11 s (1,280 k-points) on 4 vCPUs (AMD EPYC), summing to 42 s.", "r²SCAN relaxation (8 atoms, 576 k-points, 7 steps): 27 s on 4 vCPUs (AMD EPYC).", "r²SCAN relaxation (8 atoms, 1,280 k-points, 5 steps): 9 s on 16 vCPUs (AMD EPYC).", "r²SCAN single point with band energies (8 atoms, 576 k-points, bands at 204 k-points): 17 s on 4 vCPUs (AMD EPYC).", "r²SCAN single point with density of states (8 atoms, 243 k-points, 1,944-point k-mesh for the density of states): 17 s on 4 vCPUs (AMD EPYC).", "r²SCAN+SOC single point with density of states (8 atoms, 243 k-points, 1,944-point k-mesh for the density of states): 16 s on 16 vCPUs (AMD EPYC).", "Together these used 14 vCPU-minutes."]}}